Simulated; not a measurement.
{"step": "MoOI3* → MoI3* + O*", "face": "Mo₃Si(110)", "about": "Part of a network of reactions for the thermal atomic layer deposition of Mo3Si on itself. The slab was cut from the crystal at rev-vdW-DF2's lattice (a = 4.891 Å), and is 6.7 Å thick, with its lowest 44% of atoms held and Si outermost. In rev-vdW-DF2 it had the lowest surface energy of 15 endings of 5 low-index faces that aren't polar, each in its smallest cell, at chemical potentials midway between those of the film's equilibria with its two neighbouring solids. In rev-vdW-DF2's tests of this slab with Cl, CO and an adatom, a finer k-mesh than the energies' moved an energy of adsorption by up to 0.008 eV (0.5%), a wider cell (where the site was the same) by 0.005 eV (0.3%), and more held layers by 0.05 eV (3.1%), where the percentages are of those energies' mean size.", "method": "Plane-wave PAW DFT in our DFT code. rev-vdW-DF2 made the structures and vibrations, from starts that learned potentials proposed, and r²SCAN+rVV10, optB88-vdW and RPBE are single points on those structures. optB88-vdW is close kin to rev-vdW-DF2, so their agreement shows little, and RPBE has no dispersion, so it binds large fragments too weakly. A star marks what is adsorbed. Each fragment is alone in its cell on a clean face, where a film that grows is crowded and rough. Energies are electronic, with no zero-point energy unless they say so. The slab is Mo48Si24, with its lowest 32 atoms held, in a cell of 1.35 nm² by 22.5 Å, with a dipole correction. Its k-mesh is 2×2 shifted for structures and 3×3 shifted for energies, which are extrapolated from a Gaussian smearing of 0.2 eV. Each energy had a search for lower electronic states. rev-vdW-DF2's also tested for a magnet, and the other methods have spin only where it found one. Wavenumbers are with the slab held still, so by the reduced mass the stretch of a bond to one of its atoms is too low, by up to about half where that atom is much the lighter. Reactants and products are each at their lowest found, and apart, from runs that aren't among those timed here. Atoms count as bonded within 1.22 times the sum of their covalent radii plus 0.1 Å, and hollows of different stacking aren't told apart.", "search": "The learned potential PET-MAD began 18 scans and 40 guesses with the bonds half made, and refined the lowest, which it also tried at 24 other places. Another learned potential climbed from 32 copies of the lowest tops. DFT tried 3 of the lowest paths, and a lower one may exist. Moves between sites and conformers are taken to be faster than the step. One calculator jumped between all these structures, which is the likely cause of any warning on its trajectory's energy.", "known_errors": ["Against 15 barriers of small molecules on Ru, Rh, Ir and NiAl, derived from measurements (three are those of functionals that match molecular beams, one of them RPBE), the mean absolute error was 0.41 eV (46% of the mean size) in rev-vdW-DF2, 0.50 (55%) in r²SCAN+rVV10, 0.35 (39%) in optB88-vdW and 0.16 (18%) in RPBE. On average rev-vdW-DF2 put the 7 from the gas 0.56 eV (77%) too low, the 5 splittings on the surface 0.29 eV (31%) too low and the 3 recombinations 0.28 eV (22%) too high. In rev-vdW-DF2, 29 differences between them of over 0.2 eV (0.87 on average) were 58% off, and 86% had the right sign. So rev-vdW-DF2 missed our pass mark (0.2 eV and 25%, with differences under 50% off and 85% right in sign). RPBE met it. Trends between faces are barely tested. No measured case had a halogen, a precursor or a large ligand, or was on Mo or a silicide.", "In all 26 whole reactions that were checked against tabulated enthalpies (of metal halides, carbonyls and RuO₄), all four methods put the way from the gaseous precursor to the film too far uphill, by a mean 1.6 to 1.9 eV a molecule (47% to 57% of the mean size). Their spread doesn't show this error, and how it's shared among the steps is unknown.", "A random 162 steps were searched again on PET-MAD alone, about three times as hard and from another seed. In rev-vdW-DF2 its top was over 0.1 eV lower (about 14% of a typical barrier) in 24, and that much higher in 11. Only 10 of the lower ones were converged saddles that lead to the products, and those were at most 0.5 eV lower.", "As a test of the program alone, VASP made r²SCAN+rVV10 single points on the same structures for 1099 steps of smaller fragments without spin. Its barriers differed from our DFT code's by a mean 0.004 eV (0.6% of their mean size), and by at most 0.03."], "outcome": "The top is a saddle that was converged on DFT's forces, with a negative curvature along its mode. DFT relaxations from its two sides gave the structures before and after it. Those could stop at 0.05 eV/Å, so either may be a shelf and no true minimum.", "top_above_the_reactants_eV": {"rev-vdW-DF2": 0.74, "r²SCAN+rVV10": 0.82, "optB88-vdW": 0.72, "RPBE": 0.47, "range": "0.35 eV, 51% of their mean size (0.10 eV without RPBE)"}, "reaction_energy_eV": {"rev-vdW-DF2": -0.14, "r²SCAN+rVV10": -0.06, "optB88-vdW": -0.13, "RPBE": -0.32, "range": "0.26 eV, 160% of their mean size (0.08 eV without RPBE)", "signs": "agree"}, "rates": {"about": "By transition-state theory, at kT/h over the highest in free energy of the top and the two sides, with no tunnelling, diffusion or count of equivalent paths. Where two fragments meet, a constant is per site, and is to be multiplied by both coverages. The adsorbate's atoms vibrate harmonically on a rigid slab, with imaginary modes and those under 50 cm⁻¹ raised to that, which understates the entropy of what is loosely bound.", "°C": [200, 300, 400], "forward": {"rev-vdW-DF2_zero_point_change_to_the_top_eV": -0.03, "rev-vdW-DF2_prefactor_over_the_top_at_300_°C_per_s": "1.2e+13", "log10_rate_constant_per_s": {"rev-vdW-DF2": [5.4, 6.8, 7.8], "r²SCAN+rVV10": [4.6, 6.1, 7.2], "optB88-vdW": [5.7, 7.0, 7.9], "RPBE": [8.3, 9.1, 9.8], "range": [3.7, 3.0, 2.6], "range_without_RPBE": [1.1, 0.9, 0.7]}}, "backward": {"rev-vdW-DF2_zero_point_change_to_the_top_eV": -0.02, "rev-vdW-DF2_prefactor_over_the_top_at_300_°C_per_s": "7.3e+12", "log10_rate_constant_per_s": {"rev-vdW-DF2": [3.6, 5.3, 6.4], "r²SCAN+rVV10": [3.6, 5.2, 6.4], "optB88-vdW": [4.0, 5.6, 6.7], "RPBE": [4.5, 6.0, 7.1], "range": [0.9, 0.8, 0.7], "range_without_RPBE": [0.4, 0.4, 0.3]}}}, "in_rev-vdW-DF2": {"apart": {"MoOI3*": "Mo to 4 Mo and 2 Si; I to 1 Mo and 1 Si; I to 1 Mo (×2); O to 2 Mo and 1 Si", "MoI3*": "Mo to 3 Mo and 2 Si; I to 1 Mo and 1 Si; I to 1 Mo (×2)", "O*": "O to 2 Mo and 1 Si"}, "along_the_path": {"before": {"eV_against_the_top_on_the_structures_mesh": -0.6, "parting_Mo1–O5_Å": 2.11, "bonded": "Mo to 3 Mo and 2 Si; I to 1 Mo; I to 1 Mo and 1 Si; O to 1 Mo and 1 Si"}, "top": {"eV_against_the_top_on_the_structures_mesh": 0.0, "parting_Mo1–O5_Å": 2.77, "bonded": "Mo to 3 Mo and 2 Si; I to 1 Mo; I to 1 Mo and 1 Si; O to 1 Mo and 1 Si"}, "after": {"eV_against_the_top_on_the_structures_mesh": -0.23, "parting_Mo1–O5_Å": 3.53, "bonded": "Mo to 3 Mo and 2 Si; I to 1 Mo; I to 1 Mo and 1 Si; O to 2 Mo and 1 Si"}}, "at_the_top": {"bonds_to_the_slab_Å": {"Mo1–Si(s)": [2.5, 2.58], "Mo1–Mo(s)": [2.7, 2.86, 3.1], "I2–Mo(s)": [2.87], "I3–Si(s)": [2.96], "I3–Mo(s)": [3.03], "O5–Si(s)": [1.68], "O5–Mo(s)": [2.13]}, "own_bonds_Å": {"Mo1–I2": 2.86, "Mo1–I3": 3.1, "Mo1–I4": 2.71}, "bader_charge_e": -1.72, "bader_charges_e": {"Mo1": 0.62, "I2": -0.29, "I3": -0.34, "I4": -0.35, "O5": -1.36}, "work_function_eV": {"clean": 4.7, "with_it": 5.34}, "d_band_centre_of_the_bonded_atoms_when_clean_eV": -0.33, "largest_move_of_a_slab_atom_Å": 0.21, "wavenumbers_cm-1": "186i 31 38 44 51 59 74 94 100 112 143 164 214 354 619", "structure_Å": "Mo1 0.00 0.00 1.08; I2 0.53 -2.59 2.19; I3 -2.87 -0.07 2.24; I4 0.85 0.89 3.50; O5 -0.32 2.75 0.99; Mo(s) 0.48 -0.84 -1.60; Mo(s) -1.54 0.59 -1.54; Mo(s) 0.86 1.93 -0.59; Si(s) 2.39 -0.08 0.13; Si(s) -1.62 -1.55 0.00; Mo(s) 0.07 -3.50 -0.50; Mo(s) -4.00 -0.67 -0.51; Si(s) -1.70 2.74 0.02"}}, "run_times": ["a search for a fragment's poses with the learned potential PET-MAD (77 atoms): 484 s on 16 vCPUs (AMD EPYC).", "a search for a step's saddles with the learned potential PET-MAD (77 atoms): 460 s on 16 vCPUs (AMD EPYC).", "rev-vdW-DF2 search for a saddle and its ends in our DFT code, with the learned potential PET-MAD choosing the steps (77 atoms): 1,456 s on 16 vCPUs (Intel Xeon).", "rev-vdW-DF2 relaxation of a slab in our DFT code (72 atoms): 31 s on 16 vCPUs (AMD EPYC).", "rev-vdW-DF2 single point on a slab in our DFT code, with a search for lower electronic states, 3 runs (72 to 77 atoms): 19 to 316 s each on 16 vCPUs (AMD EPYC).", "r²SCAN+rVV10 single point on a slab in our DFT code, with a search for lower electronic states, 2 runs (72 to 77 atoms): 95 to 138 s each on 16 vCPUs (AMD EPYC).", "optB88-vdW single point on a slab in our DFT code, with a search for lower electronic states, 2 runs (72 to 77 atoms): 30 to 58 s each on 16 vCPUs (AMD EPYC).", "RPBE single point on a slab in our DFT code, with a search for lower electronic states, 2 runs (72 to 77 atoms): 39 to 45 s each on 16 vCPUs (AMD EPYC).", "searches for saddles and their ends with a learned potential, and not DFT (77 atoms): 20 s on one shared H100.", "rev-vdW-DF2 force constants of an adsorbate by finite differences in our DFT code (77 atoms): 534 s on 16 vCPUs (AMD EPYC)."]}